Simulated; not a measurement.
{"formula": "Rb2PaOs3O12", "space_group": "C2", "property": "electric field gradients and quadrupole couplings", "method": {"name": "r²SCAN", "program": "dft", "known_error": "These runs use the DFT code's usual PAW data, as the ground state did."}, "notes": ["The gradients are for atoms at rest. Vzz is the tensor's principal value of largest size. A coupling is the size of eQVzz/h, for the isotope's tabulated quadrupole moment Q (Stone, IAEA, INDC(NDS)-0833, 2021). A site's number counts its element's sites in the structure's order.", "Spin–orbit coupling is left out, which can move the gradients at and beside Pa and Os. In our tests it moved some heavy elements' by next to nothing, and Bi's in Bi₂Se₃ by over half.", "The gradients are those of the magnetic state, whose order, uneven filling of the orbitals or slight distortion can give a site a gradient or an asymmetry that the structure's symmetry forbids. Where it makes a site's atoms differ, the largest is given. An NQR line leaves out the hyperfine field of that order, which would split it.", "The gradient at Os depends on how its open d shell is filled, which spin–orbit coupling, left out here, can change. In our tests on four salts of Fe with nearly degenerate d orbitals, the splittings were mostly 1.6 to 3 times too large.", "The remaining notes are on the crystal's structure and ground state.", "Few compounds of Pa have been made, so a missing competing phase is likelier than usual.", "Without a U, r²SCAN can turn an insulating oxide or halide with moments into a metal.", "The magnetic orders were compared without spin–orbit coupling, which is strong on Os, and can change which is lowest.", "r²SCAN can give a metal moments that are too large, or that the real one lacks, and can choose the wrong order."], "caution": "Some of these results are doubtful; see the notes after them.", "structure": {"cell": {"a": 12.458, "b": 7.231, "c": 7.52, "beta": 123.75}, "sites": [["Rb", "4c", 0.1127, 0, 0.8518], ["Pa", "2a", 0, 0.4912, 0], ["Os", "2b", 0, 0.4865, 0.5], ["Os", "4c", 0.249, 0.2391, 0.4996], ["O", "4c", 0.0781, 0.489, 0.8032], ["O", "4c", 0.1112, 0.2881, 0.5324], ["O", "4c", 0.1166, 0.6704, 0.5322], ["O", "4c", 0.1349, 0.2749, 0.1947], ["O", "4c", 0.1354, 0.705, 0.1949], ["O", "4c", 0.1982, 0.9875, 0.4683]], "relaxed_in": "r²SCAN", "starting_structure": "a calculated one from the Alexandria database"}, "values": {"sites": {"Rb": {"Vzz_1e21_V_per_m2": -1.09, "asymmetry": 0.31, "isotope": "87Rb", "quadrupole_coupling_size_MHz": 3.53, "highest_NQR_line_MHz": 1.79}, "Pa": {"Vzz_1e21_V_per_m2": null}, "Os1": {"Vzz_1e21_V_per_m2": -9.19, "asymmetry": 0.87, "Vzz_axis": "at 48° to its shortest bond (to O)", "isotope": "189Os", "quadrupole_coupling_size_MHz": 191, "highest_NQR_line_MHz": 107}, "Os2": {"Vzz_1e21_V_per_m2": -14.5, "asymmetry": 0.4, "Vzz_axis": "at 26° to its shortest bond (to O)", "isotope": "189Os", "quadrupole_coupling_size_MHz": 301, "highest_NQR_line_MHz": 155}, "O1": {"Vzz_1e21_V_per_m2": 4.95, "asymmetry": 0.09, "isotope": "17O", "quadrupole_coupling_size_MHz": 3.07, "highest_NQR_line_MHz": 0.918}, "O2": {"Vzz_1e21_V_per_m2": 6.7, "asymmetry": 0.98, "isotope": "17O", "quadrupole_coupling_size_MHz": 4.15, "highest_NQR_line_MHz": 1.1}, "O3": {"Vzz_1e21_V_per_m2": 6.05, "asymmetry": 0.27, "isotope": "17O", "quadrupole_coupling_size_MHz": 3.75, "highest_NQR_line_MHz": 1.11}, "O4": {"Vzz_1e21_V_per_m2": 5.37, "asymmetry": 0.3, "isotope": "17O", "quadrupole_coupling_size_MHz": 3.32, "highest_NQR_line_MHz": 0.98}, "O5": {"Vzz_1e21_V_per_m2": 5.39, "asymmetry": 0.29, "isotope": "17O", "quadrupole_coupling_size_MHz": 3.34, "highest_NQR_line_MHz": 0.984}, "O6": {"Vzz_1e21_V_per_m2": 6.72, "asymmetry": 0.34, "isotope": "17O", "quadrupole_coupling_size_MHz": 4.16, "highest_NQR_line_MHz": 1.22}}}, "ground_state": {"method": "r²SCAN", "program": "dft", "energy_above_hull_meV_per_atom": 28, "magnetic_order": "antiferromagnetic"}, "notes_on_the_results": {"notes": ["In 10²¹ V/m², Vzz comes out as +14.1 (asymmetry 0.53) at Pa. That isn't given as a value, since the f shell may be partly filled, and this calculation can't be relied on for which of its orbitals are filled.", "By Löwdin's projections in the DFT code, Os1's d orbitals hold 5.65 electrons, and dxy + dx²−y² − (dxz + dyz)/2 − dz² is −0.12, with z along the axis of Vzz; Os2's d orbitals hold 5.66 electrons, and dxy + dx²−y² − (dxz + dyz)/2 − dz² is −0.13, with z along the axis of Vzz. These counts move charge from anions to cations, so they compare only between sites with like neighbours, and to about 0.03 electron. A positive imbalance makes Vzz more positive, but uneven p orbitals, which aren't counted, often outweigh it.", "At Rb, O1, O2, O3, O4, O5 and O6, a coarser mesh of k-points may change the gradient by up to a quarter, or by 0.04 × 10²¹ V/m² where it is small.", "We haven't compared a gradient at Os1 and Os2 with measurement, so the known error doesn't cover it.", "Where the asymmetry is near 1, Vzz's sign and axis say little.", "The remaining notes are on the crystal's structure and ground state.", "The crystal's relaxation began in space group R-3m with 18 atoms in the primitive cell, and didn't keep that symmetry.", "Against the structure on which the magnetic orders were first compared, the lowest one's relaxation shifts atoms by up to 0.10 Å."]}, "run_times": {"this_property": ["r²SCAN single point with electric field gradients (36 atoms, 200 k-points, spin-polarised): 92 s on 16 vCPUs (AMD EPYC).", "r²SCAN single point with electric field gradients on a coarser k-mesh as a check (36 atoms, 96 k-points, spin-polarised): 2.0 min on 16 vCPUs (Intel Xeon).", "r²SCAN single point (36 atoms, 168 k-points, spin-polarised): 7.1 min on 16 vCPUs (Intel Xeon).", "Together these used 2.8 vCPU-hours."]}}